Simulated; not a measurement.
{"formula": "Zr2Mn7", "space_group": "Cm", "property": "magnetic ground state among collinear orders", "method": {"name": "r²SCAN", "program": "dft", "known_error": "On metals of V to Ni other than oxides and halides in our tests, it told rightly whether a magnet has a net moment or is an antiferromagnet in 82 of 96, made strong magnets' net moments 14% too large on average, and gave moments to 13 of 22 that have no magnetic order. Its competing phases and elements may have used any of our builds. Put on one zero, their energies agreed within 0.13 meV per atom in nine of ten, but about one magnetic run in fifty ended in another state."}, "notes": ["The moments are spins alone, and a site's is that within a sphere whose radius is about 0.4 of its atom's shortest bond.", "A label such as Zr4 counts that element's sites, in the structure's order.", "The polarisation is averaged over about 0.1 eV.", "Moments that are too large can reverse the polarisation's sign, as they do in iron.", "In our tests r²SCAN made most magnetic metals' net moments too large, a few by over half. A weak moment can be several times too large, and even a large one may not be real.", "r²SCAN's large moments on Mn made several metals' volumes over 5% too large in our tests."], "caution": "Some of these results are doubtful; see the notes after them.", "structure": {"cell": {"a": 8.774, "b": 5.239, "c": 12.962, "beta": 102.47}, "sites": [["Zr", "2a", 0, 0, 0], ["Zr", "2a", 0.0699, 0, 0.2912], ["Zr", "2a", 0.1745, 0, 0.6214], ["Zr", "2a", 0.2993, 0, 0.9081], ["Mn", "2a", 0.4078, 0, 0.2897], ["Mn", "2a", 0.5145, 0, 0.6216], ["Mn", "2a", 0.5507, 0, 0.1237], ["Mn", "2a", 0.6486, 0, 0.9555], ["Mn", "2a", 0.6586, 0, 0.4549], ["Mn", "2a", 0.7408, 0, 0.2891], ["Mn", "2a", 0.7574, 0, 0.7876], ["Mn", "2a", 0.8454, 0, 0.6211], ["Mn", "4b", 0.0067, 0.2476, 0.7872], ["Mn", "4b", 0.3068, 0.2515, 0.1235], ["Mn", "4b", 0.414, 0.2556, 0.4556]], "relaxed_in": "r²SCAN", "starting_structure": "a calculated one from the Alexandria database"}, "values": {"magnetic_order": "ferrimagnetic", "kind_of_order_is_decided_in_this_method": false, "net_moment_μB_per_formula_unit": 5.42, "magnetisation_T": 0.43, "site_moments_μB": {"Zr4": -0.54, "Zr1": -0.5, "Zr3": -0.22, "Zr2": -0.22, "Mn4": 3.25, "Mn2": -3.44, "Mn6": 3.29, "Mn1": -3.41, "Mn8": 3.29, "Mn5": -3.26, "Mn11": 3.37, "Mn9": 3.27, "Mn10": 3.3, "Mn7": -3.19, "Mn3": -3.24}, "spin_polarisation_at_fermi_level_percent": 14, "list_of_orders": [{"order": "spins opposed in 2/3 of the Mn–Mn pairs at 2.57 Å, 2/3 at 2.60 Å, none at 4.20 Å and none at 4.22 Å", "energy_meV_per_magnetic_atom": -139}, {"order": "spins opposed in 5/9 of the Mn–Mn pairs at 2.57 Å, 2/3 at 2.60 Å, 1/4 at 4.20 Å and all at 4.22 Å", "energy_meV_per_magnetic_atom": -133}, {"order": "the ground state's order (spins opposed in 5/9 of the Mn–Mn pairs at 2.57 Å, half at 2.60 Å, none at 4.20 Å and half at 4.22 Å)", "energy_meV_per_magnetic_atom": -131}, {"order": "spins opposed in 5/9 of the Mn–Mn pairs at 2.57 Å, 2/3 at 2.60 Å, all at 4.20 Å and none at 4.22 Å", "energy_meV_per_magnetic_atom": -127}, {"order": "parallel spins on Mn with Zr opposed", "energy_meV_per_magnetic_atom": 0}]}, "ground_state": {"method": "r²SCAN", "program": "dft", "energy_above_hull_meV_per_atom": 69}, "notes_on_the_results": {"notes": ["By their coarse meshes of k-points, the list's energies can be several meV off.", "The crystal's relaxation began in space group R-3m with 18 atoms in the primitive cell, and didn't keep that symmetry.", "Another structure of this formula, one built by analogy with a form of Zr₂Ni₇, in space group C2/m, lies 39 meV per atom below the crystal.", "The magnetic order is undecided, since the lowest states are too close to rank with confidence. One of them has a net moment of 2.9 μB per formula unit, and the values are for another. Spins are opposed in all of the Mn5–Mn8 pairs at 2.41 Å and in all of the Mn5–Mn6 pairs at 2.41 Å.", "This is the lowest state found from 106 collinear starts. The list's distances and energies, per Mn, are from rougher runs with fewer k-points, on one structure from earlier in the search, far from the final one. With the two compared states relaxed and with the full k-points, this state lies 102 meV per Mn below the state that parallel spins led to. The order that is lowest in the list ends 23 meV per Mn above this one. Some spins of a parallel start turned over by themselves, so there is no relaxed parallel state to compare with. The list leaves out further states, from −115 up.", "By our own fit to the orders' energies, the Mn–Mn pairs at 2.57 Å favour opposed spins, yet this order has 4/9 of them parallel. So a non-collinear order, which this search leaves out, may be lower."]}}